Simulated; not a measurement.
{"formula": "Sc4TeSe", "space_group": "P2_1/m", "property": "electric field gradients and quadrupole couplings", "method": {"name": "r²SCAN", "program": "dft", "known_error": "In our tests on 74 crystals, none a known magnet or with a U, 83 quadrupole couplings lay typically 10% from the measured ones, but small ones can be far off, and in four salts with nearly degenerate d orbitals Fe's Mössbauer splittings were mostly 1.6 to 3 times too large."}, "notes": ["The gradients are for atoms at rest. Vzz is the tensor's principal value of largest size. A coupling is the size of eQVzz/h, for the isotope's tabulated quadrupole moment Q (Stone, IAEA, INDC(NDS)-0833, 2021). A site's number counts its element's sites in the structure's order.", "Spin–orbit coupling is left out, which can move the gradients at and beside Te. In our tests it moved some heavy elements' by next to nothing, and Bi's in Bi₂Se₃ by over half.", "The gradients are those of the magnetic state, whose order, uneven filling of the orbitals or slight distortion can give a site a gradient or an asymmetry that the structure's symmetry forbids. Where it makes a site's atoms differ, the largest is given. An NQR line leaves out the hyperfine field of that order, which would split it.", "The remaining notes are on the crystal's structure and ground state.", "r²SCAN can give a metal moments that are too large, or that the real one lacks, and can choose the wrong order."], "caution": "Some of these results are doubtful; see the notes after them.", "structure": {"cell": {"a": 6.313, "b": 5.828, "c": 7.597, "beta": 107.62}, "sites": [["Sc", "2e", 0.0926, 0.25, 0.3919], ["Sc", "2e", 0.127, 0.25, 0.9113], ["Sc", "4f", 0.4995, 0.4999, 0.7028], ["Te", "2e", 0.7204, 0.25, 0.0518], ["Se", "2e", 0.8034, 0.25, 0.582]], "relaxed_in": "r²SCAN", "starting_structure": "a calculated one from the Alexandria database"}, "values": {"sites": {"Sc1": {"Vzz_1e21_V_per_m2": 3.76, "asymmetry": 0.8, "Vzz_axis": "along b", "isotope": "45Sc", "quadrupole_coupling_size_MHz": 20.0, "highest_NQR_line_MHz": 3.99}, "Sc2": {"Vzz_1e21_V_per_m2": -3.39, "asymmetry": 0.24, "Vzz_axis": "at 35° to its shortest bond (to Se)", "isotope": "45Sc", "quadrupole_coupling_size_MHz": 18.0, "highest_NQR_line_MHz": 3.84}, "Sc3": {"Vzz_1e21_V_per_m2": -3.71, "asymmetry": 0.12, "Vzz_axis": "at 87° to its shortest bond (to Se)", "isotope": "45Sc", "quadrupole_coupling_size_MHz": 19.8, "highest_NQR_line_MHz": 4.23}, "Te": {"Vzz_1e21_V_per_m2": 7.39, "asymmetry": 0.94}, "Se": {"Vzz_1e21_V_per_m2": 7.4, "asymmetry": 0.72}}}, "ground_state": {"method": "r²SCAN", "program": "dft", "energy_above_hull_meV_per_atom": 103, "magnetic_order": "ferromagnetic", "kind_of_order_is_decided_in_this_method": false}, "notes_on_the_results": {"notes": ["At Te and Se, a coarser mesh of k-points may change the gradient by up to a quarter, or by 0.04 × 10²¹ V/m² where it is small.", "Where the asymmetry is near 1, Vzz's sign and axis say little.", "The remaining notes are on the crystal's structure and ground state.", "The magnetic order is undecided, since the lowest states are too close to rank with confidence."]}, "run_times": {"this_property": ["r²SCAN single point with electric field gradients, 2 runs (12 atoms, spin-polarised): 49 s (336 k-points) and 1.7 min (720 k-points) on 16 vCPUs (AMD EPYC)."]}}